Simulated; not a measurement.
{"formula": "FeAl2", "space_group": "Cmcm", "property": "relaxed structure and formation energy", "method": {"name": "r²SCAN", "program": "dft", "known_error": "On magnetic metals in our tests, it missed measured formation enthalpies by 0.08 eV per atom and volumes by 2% on average. Its competing phases and elements may have used any of our builds. Put on one zero, their energies agreed within 0.13 meV per atom in nine of ten, but about one magnetic run in fifty ended in another state."}, "notes": ["A learned potential took the relaxation's first steps, and DFT finished it. No distortion of lower symmetry was looked for, except any that an order of spins or orbitals brings, so the crystal may be unstable against one.", "The hull is built from a list of measured and predicted phases of these elements, in the same method. Most of those were relaxed by a learned potential and then loosely by DFT, which in a few left the potential's cell as it was.", "In our tests the cohesive energies of 22 transition metals missed by 0.4 eV per atom on average, and a compound carries its elements' errors in proportion.", "The states at the Fermi level are averaged over about 0.1 eV.", "A label such as Al1 counts that element's sites, in the structure's order.", "The formation energy is relative to ferromagnetic bcc Fe and fcc Al.", "r²SCAN puts the magnetic metals Cr, Fe and Co too low in energy beside many of their compounds, so one that has been made can seem unstable, most of all where that element is among its competing phases. In our tests, the formation energies of CoSb, Co₂P, Zr₂Co, HfCo₂, FeGe, FeSi and Cr₃Si lay about 0.1 to 0.2 eV per atom above measured ones, but those of Pt's alloys with Cr or Fe (CrPt₃, FePt, FePt₃ and Fe₃Pt) lay about as far below.", "r²SCAN can give a metal moments that are too large, or that the real one lacks, and can choose the wrong order."], "structure": {"cell": {"a": 3.44, "b": 12.038, "c": 3.838}, "sites": [["Fe", "4c", 0, 0.0948, 0.25], ["Al", "4c", 0, 0.4281, 0.25], ["Al", "4c", 0, 0.7474, 0.25]], "relaxed_in": "r²SCAN", "before_relaxation": {"source": "a calculated one from the Alexandria database", "space_group": "Cmcm", "cell": {"a": 3.069, "b": 12.335, "c": 4.074}, "sites": [["Fe", "4c", 0, 0.0967, 0.25], ["Al", "4c", 0, 0.4333, 0.25], ["Al", "4c", 0, 0.7505, 0.25]]}}, "values": {"formation_energy_eV_per_atom": -0.194, "energy_above_hull_meV_per_atom": 57, "cohesive_energy_eV_per_atom": 4.14, "band_gap_eV": 0.0, "states_at_fermi_level_per_eV_per_atom": 0.22, "unenhanced_sommerfeld_coefficient_mJ_per_K2_per_mol_of_atoms": 0.53, "density_g_per_cm3": 4.59, "volume_Å3_per_atom": 13.25, "magnetic_order": "ferromagnetic", "kind_of_order_is_decided_in_this_method": true, "net_moment_μB_per_formula_unit": 1.62, "dimensions_of_bonding": 3, "is_polar": false, "nearest_neighbours_Å": {"Fe–Al": 2.52, "Al–Al": 2.58}, "neighbours": {"Fe": "10 Al at 2.52 to 2.70 Å and 2 Fe at 2.98 Å [cuboctahedron]", "Al1": "6 Al (2 at 2.59, 2 at 2.77 and 2 at 2.85 Å) and 6 Fe (4 at 2.59 and 2 at 2.64 Å) [cuboctahedron]", "Al2": "4 Fe (2 at 2.52 and 2 at 2.70 Å) and 8 Al (4 at 2.58, 2 at 2.77 and 2 at 2.85 Å) [cuboctahedron]"}, "lowest_mixture_of_other_formulas": [{"formula": "Fe3Al4", "space_group": "C2/m", "share_of_atoms": 0.507, "formation_energy_eV_per_atom": -0.251, "structure_is_by_analogy": true}, {"formula": "Fe4Al13", "space_group": "C2/m", "share_of_atoms": 0.493, "formation_energy_eV_per_atom": -0.221, "structure_is_from": "the Materials Project"}], "energy_above_that_mixture_meV_per_atom": 42}, "measured": ["Measured on FeAl2 (P-1): formation enthalpy -18.9 kcal/mol (298 K).", "Measured on FeAl2 (P-1): formation enthalpy -18.9 kcal/mol, or -0.273 eV/atom (298 K)."], "notes_on_the_results": {"notes": ["The crystal lies 57 meV per atom above another structure of this formula, one built by analogy with a form of RuAl₂, in space group I4/mmm. That structure has a formation energy of −0.251 eV per atom and 12.4 Å³ per atom, and is listed with 3 atoms in its primitive cell. On its own mesh of k-points, that structure's gap is 0.5 eV in r²SCAN (a full calculation, which looks between those k-points, may find it up to 1 eV narrower, or closed)."]}, "run_times": {"relaxation_and_ground_state": ["The learned potential PET-OMat, first guess at the structure, which DFT may not use (6 atoms): 11 s on 4 vCPUs (Intel Xeon).", "r²SCAN single point, 16 runs: from 8 s (6 atoms, 640 k-points, light settings) to 47 s (6 atoms, 1,120 k-points, spin-polarised) on 4 vCPUs (AMD EPYC), summing to 4.5 min.", "r²SCAN single point, 26 runs (spin-polarised): from 5 s (12 atoms, 240 k-points, light settings) to 62 s (24 atoms, 384 k-points) on 16 vCPUs (AMD EPYC), summing to 5.3 min.", "r²SCAN relaxation, 12 runs (spin-polarised): from 8 s (6 atoms, 450 k-points, 2 steps) to 35 s (24 atoms, 5×5×5 k-mesh, 7 steps) on 16 vCPUs (AMD EPYC), summing to 3.2 min.", "r²SCAN single point with band energies (6 atoms, 1,120 k-points, bands at 462 k-points, spin-polarised): 10 s on 16 vCPUs (AMD EPYC).", "Together these used 2.6 vCPU-hours."]}}